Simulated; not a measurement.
{"formula": "Cu2RhSe4", "space_group": "P2/m", "property": "Bader charges", "method": {"name": "r²SCAN, with Bader's analysis of the density", "program": "our DFT code", "known_error": "In our tests on over 100 crystals, our DFT code's and VASP's mean charges of an element differed by 0.01 e in the median, and by about 0.3 e at most, in perchlorates, where our DFT code's match a calculation with all the electrons."}, "notes": ["Sites are numbered by element in the order of the structure's list, and are given only where an element's atoms differ by 0.05 e or more.", "A Bader charge is not an oxidation state: in a salt it's usually smaller, and in an alloy it also counts how the atoms share the space.", "Our own script averages the atoms' charges, and gives any maximum of the density on a bond between two like atoms of a non-metal or metalloid to those atoms.", "Electrons between the atoms, as in an electride, count as an atom's unless the density has a maximum there."], "values": {"mean_charges_e": {"Cu": 0.42, "Rh": 0.32, "Se": -0.29}, "charges_of_unlike_sites_e": {"Se1": -0.35, "Se2": -0.23}, "mean_basin_volumes_Å3": {"Cu": 14.2, "Rh": 15.6, "Se": 22.5}}, "structure": {"cell": {"a": 5.986, "b": 3.852, "c": 6.34, "beta": 113.62}, "sites": [["Cu", "2m", 0.3395, 0, 0.624], ["Rh", "1b", 0, 0.5, 0], ["Se", "2m", 0.0113, 0, 0.2571], ["Se", "2n", 0.4463, 0.5, 0.168]], "relaxed_in": "r²SCAN", "starting_structure": "a calculated one from the Alexandria database"}, "ground_state": {"method": "r²SCAN", "program": "our DFT code", "energy_above_hull_meV_per_atom": 27, "magnetic_order": "none"}, "run_times": {"this_property": ["Our DFT code, r²SCAN single point with Bader charges (7 atoms, 700 k-points): 14 s on 16 vCPUs (AMD EPYC)."]}}